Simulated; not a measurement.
{"formula": "YbPo", "space_group": "Fm-3m", "property": "Seebeck coefficient against doping and temperature", "of": {"carriers": "holes"}, "method": {"name": "Boltzmann equation at a constant relaxation time, on HSE06's bands with spin–orbit coupling", "program": "The DFT code and BoltzTraP2 26.3.1", "known_error": "In our tests on five undoped semimetals at 300 K, it had the wrong sign in two, and missed the measured coefficients by 8 to 79 μV/K, while it gave another, Fe₂VAl, a false gap of about 1 eV. In later tests with the DFT code on ScAs and WSi₂, whose bands overlap by over 1 eV, it had the right signs, and missed their small coefficients by up to 7 μV/K. Our only test on a doped crystal whose bands overlap by over 0.1 eV in r²SCAN was Cu₃SbSe₄, which is really a semiconductor, and there it missed measured coefficients by up to 370 μV/K. Our tests had bands that were fitted to HSE06's levels at fewer k-points."}, "notes": ["Each mass is that of one parabolic band with as many holes and the same conductivity or Seebeck coefficient. Those are of the holes alone, and count the undoped crystal's own among them.", "While one sign of carrier conducts, the coefficient depends on how the relaxation time changes with energy, and not on its length. The second set of values has scattering in proportion to the density of states, which in doped crystals missed measurements by more, nearly always falling short, and sometimes had the wrong sign.", "The highest power factor is sought among the dopings of 10¹⁷ to 10²¹ per cm³ that give the coefficient the carriers' own sign, and leave the Fermi level within 0.5 eV of the gap.", "Doping only moves the Fermi level in the static crystal's bands, which is crude at 10²¹ per cm³. Phonon drag and polarons are left out, and whether the crystal can be so doped or so heated isn't calculated.", "The remaining notes are on the crystal's structure and ground state.", "Nearly all the compounds of Po from which the hull is built are copies of like elements' compounds, so a missing competing phase is likelier than usual.", "r²SCAN binds trivalent Yb too weakly, by about 0.6 eV for each Yb atom beyond its usual error, and divalent YbCl₂ by 0.4, in our tests against measurement. It also puts Yb's filled 4f levels too high, which narrows the gap of a compound of divalent Yb or closes it."], "caution": "Some of these results are doubtful; see the notes after them.", "values": {"net_doping_per_cm3": [1e+18, 1e+19, 1e+20, 1e+21], "seebeck_coefficient_microvolt_per_K": {"300 K": [370, 183, 56, null], "600 K": [319, 268, 106, 23], "900 K": [-51, 227, 154, 52]}, "seebeck_coefficient_with_scattering_by_density_of_states_microvolt_per_K": {"300 K": [320, 137, 24, null], "600 K": [336, 212, 54, -44], "900 K": [87, 216, 92, -21]}, "conductivity_over_relaxation_time_1e18_per_ohm_m_s": {"300 K": [0.098, 0.95, 7.8, null], "600 K": [0.11, 0.86, 7.3, 27], "900 K": [0.53, 0.84, 5.8, 21]}, "undoped_seebeck_coefficient_microvolt_per_K": {"300 K": -90, "600 K": -86, "900 K": -108}, "undoped_seebeck_coefficient_with_scattering_by_density_of_states_microvolt_per_K": {"300 K": 280, "600 K": 121, "900 K": 44}, "undoped_conductivity_over_relaxation_time_1e18_per_ohm_m_s": {"300 K": 0.00035, "600 K": 0.071, "900 K": 0.53}, "undoped_carriers_of_each_sign_per_cm3": {"300 K": 1700000000000000.0, "600 K": 3.7e+17, "900 K": 3.2e+18}, "fermi_level_below_the_valence_band_top_eV": {"300 K": [-0.05, 0.03, 0.18, null], "600 K": [-0.14, -0.02, 0.16, 0.49], "900 K": [-0.18, -0.1, 0.11, 0.39]}, "conductivity_mass_in_electron_masses": {"300 K": [0.29, 0.3, 0.36, null], "600 K": [0.32, 0.33, 0.39, 1.0], "900 K": [0.4, 0.41, 0.49, 1.3]}, "seebeck_mass_in_electron_masses": {"300 K": [0.38, 0.39, 0.41, null], "600 K": [0.4, 0.4, 0.42, 0.38], "900 K": [0.43, 0.43, 0.46, 0.59]}, "highest_power_factor_over_relaxation_time_1e10_W_per_m_K2_s": {"300 K": 3.4, "600 K": 8.8, "900 K": 14}, "doping_at_that_power_factor_per_cm3": {"300 K": 2e+19, "600 K": 5e+19, "900 K": 1e+20}, "seebeck_coefficient_at_that_power_factor_microvolt_per_K": {"300 K": 138, "600 K": 144, "900 K": 152}, "gap_of_these_bands_eV": 0.45}, "structure": {"cell": {"a": 6.407}, "sites": [["Yb", "4a", 0, 0, 0], ["Po", "4b", 0.5, 0.5, 0.5]], "relaxed_in": "r²SCAN+rVV10", "starting_structure": "a measured one from the Crystallography Open Database"}, "ground_state": {"method": "r²SCAN+rVV10", "program": "dft", "energy_above_hull_meV_per_atom": 0, "magnetic_order": "none"}, "notes_on_the_results": {"notes": ["HSE06's levels were calculated at every k-point. A rough fit to them, from r²SCAN's bands, served only to choose the first of those k-points.", "The bands have a gap of 0.45 eV, against an overlap of 0.13 eV in r²SCAN with spin–orbit coupling. HSE06 places f bands only roughly, so these results would be unreliable if the narrow f bands of Yb lay near a band edge, which this calculation doesn't tell.", "Within 0.3 eV of their top, the valence bands have maxima at Γ (one valley, shared by 2 bands).", "The sums count the calculated bands' states within 1.2 eV of the band edges, with BoltzTraP2's limit on the Fermi function's argument (fd._FD_XMAX) set to 60. For the second set, our script finds the mean squared velocity at each energy in bins of 0.005 meV, on up to eight randomly shifted k-meshes.", "BoltzTraP2 interpolated the bands from 99 k-points that symmetry leaves distinct, and misses further points near the edges by about 1 meV. As a check, the sums were repeated with those further points in the interpolation, with other random shifts. That changes the given tables of Seebeck coefficients and conductivities by 7% or less, with a coefficient's size taken as at least 86 μV/K and at most 500.", "If the real crystal has a gap, even HSE06 may leave it too narrow or closed, since the structure was relaxed without one, which can move the bonds that set it.", "The undoped crystal's own electrons and holes change the coefficient by 10 μV/K or more up to 10¹⁸ per cm³ at 600 K and up to 10¹⁹ at 900 K, and the second set's often at heavier doping and lower temperature too. Those values, of which some even have their sign reversed, hang on the gap, and on giving electrons and holes the same relaxation time.", "The undoped values hang on the gap, and the coefficient above all on the assumption that electrons and holes have the same relaxation time. At 300, 600 and 900 K the two sets disagree even in its sign, so the bands alone don't settle it. At 300 K they hold only for a perfect crystal, since a real one's defects can outnumber so few carriers.", "A null Seebeck coefficient at one doping is where the Fermi level would lie over 0.5 eV beyond the gap, which wasn't calculated.", "The remaining notes are on the crystal's structure and ground state.", "Its volume ends 6% smaller than in the measured structure from which it began, which is beyond the usual error."]}, "run_times": {"this_property": ["r²SCAN single point, 2 runs (2 atoms): 7 s (5×5×5 k-mesh) and 18 s (15×15×15 k-mesh) on 4 vCPUs (Intel Xeon).", "r²SCAN single point with band energies, 3 runs (2 atoms, 9×9×9 k-mesh): from 8 s (bands at 11 k-points) to 13 s (bands at 376 k-points) on 4 vCPUs (Intel Xeon), summing to 30 s.", "r²SCAN+SOC single point with band energies, 7 runs (2 atoms, 9×9×9 k-mesh): from 21 s (bands at 4 k-points) to 50 s (bands at 10 k-points) on 4 vCPUs (Intel Xeon), summing to 4.3 min.", "Gaussian-process model of a hybrid's correction to the bands, 5 runs: 1 to 2 s each on 4 vCPUs (AMD EPYC), summing to 7 s.", "HSE06+SOC single point with band energies, 5 runs (2 atoms, 5×5×5 k-mesh, light settings): from 3.1 min (bands at 20 k-points) to 31 min (bands at 135 k-points) on 16 vCPUs, summing to 45 min.", "BoltzTraP2, band interpolation and Boltzmann transport, 2 runs (2 atoms, 7 bands): 23 s (131 irreducible k-points) and 24 s (99 irreducible k-points) on 4 vCPUs (AMD EPYC).", "BoltzTraP2, band interpolation and search for valleys (2 atoms, 7 bands, 99 irreducible k-points): 8 s on 4 vCPUs (AMD EPYC).", "Together these used 12 vCPU-hours."]}}